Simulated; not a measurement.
{"formula": "Pb2PtPuO6", "space_group": "C2/m", "property": "magnetic ground state among collinear orders", "method": {"name": "r²SCAN+U (U = 1 eV on Pu)", "program": "dft", "known_error": "Our tests don't give its error for the magnetic order of a compound of Np or Pu, and it can choose the wrong order, or give one to a crystal that really has none."}, "notes": ["The moments are spins alone, and a site's is that within a sphere whose radius is about 0.4 of its atom's shortest bond.", "A label such as O1 counts that element's sites, in the structure's order.", "The values with spin–orbit coupling rest on a further run, with no atom moved and the spins started along c. All the others leave it out. A small change in an actinide's spin doesn't show that the coupling matters little.", "The moments on plutonium are the spins alone, without the orbital moment, which opposes the spin and is usually as large or larger. The real moments on plutonium, and their order, may be quite different, or they may vanish."], "caution": "Some of these results are doubtful; see the notes after them.", "values": {"magnetic_order": "antiferromagnetic", "kind_of_order_is_decided_in_this_method": true, "net_moment_μB_per_formula_unit": 0.0, "site_moments_μB": {"Pt": [0.27, -0.27], "Pu": [2.6, -2.6], "O1": [0.14, -0.14], "O2": [0.11, -0.11, 0.03, -0.03]}, "with_spin_orbit": {"sizes_of_spin_moments_μB": {"Pt": 0.18, "Pu": 2.43}}, "without_it_on_the_same_k_points": {"sizes_of_spin_moments_μB": {"Pt": 0.27, "Pu": 2.6}}, "list_of_orders": [{"order": "spins opposed in none of the Pu–Pu pairs at 5.31 Å, none at 5.65 Å and all at 6.29 Å", "energy_meV_per_magnetic_atom": -1.1}, {"order": "spins opposed in none of the Pu–Pu pairs at 5.31 Å, none at 5.65 Å and half at 6.29 Å", "energy_meV_per_magnetic_atom": -0.3}, {"order": "parallel spins on Pu with Pt opposed", "energy_meV_per_magnetic_atom": 0}, {"order": "the ground state's order (spins opposed in all of the Pu–Pu pairs at 5.31 Å, all at 5.65 Å and half at 6.29 Å)", "energy_meV_per_magnetic_atom": 1.2}]}, "structure": {"cell": {"a": 11.31, "b": 5.619, "c": 5.336, "beta": 113.8}, "sites": [["Pb", "4i", 0.2405, 0, 0.7104], ["Pt", "2a", 0, 0, 0], ["Pu", "2d", 0, 0.5, 0.5], ["O", "4i", 0.3329, 0, 0.2167], ["O", "8j", 0.0896, 0.2411, 0.284]], "relaxed_in": "r²SCAN+U (U = 1 eV on Pu)", "starting_structure": "a calculated one from the Alexandria database"}, "ground_state": {"method": "r²SCAN+U", "program": "dft", "energy_above_hull_meV_per_atom": 149}, "notes_on_the_results": {"notes": ["By their coarse meshes of k-points, the list's energies can be several meV off.", "Spins are opposed in all of the Pu–Pu pairs at 5.34 Å and in all at 5.62 Å. The spins form alternating (1 1 −1) layers, 3.9 Å apart.", "This is the lowest state found from nine collinear starts. The list's distances and energies, per Pu, are from rougher runs with fewer k-points, on the structure relaxed from parallel spins. With the two compared states relaxed and with the full k-points, this state lies 4.3 meV per Pu below the state whose large Pu spins are parallel. The order that is lowest in the list has no final run to set against this one, so the pattern of the opposed spins is in doubt. The list leaves out further states, from +26 up.", "In its magnetic order, a distortion shifts atoms by up to 0.01 Å, which is averaged out in the structure that is given.", "The electrons with a U may settle in several states, and this is the lowest that a search found in this cell.", "The crystal comes out as a metal with its U, which suits insulators: a U favours moments, and an order of charges or orbitals that would open a gap can be missed.", "Spin–orbit coupling takes the ground state's density of states at the Fermi level from 0.11 to 0.18 per eV per atom."]}}